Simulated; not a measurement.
{"series": "Core levels after a step on hydroxylated hexagonal La₂O₃(0001), with 10.0 OH per nm²: ZrCp(NMe₂)₃ loses one NMe₂ after another, the first as it arrives from the gas", "what_changes": "the number of ligands already lost", "about": "These values are gathered from the members' own records, and the series may have further members that aren't given here. A pair of members is compared in the methods that have both. The methods disagree on it if two put it in opposite orders, each by more than any stated margin, and it's otherwise too close to tell if one is within that margin. Signs are counted likewise. A percentage is null where the mean size is within the margin. Agreement between methods doesn't show that they're right.", "quantities": [{"quantity": "Zr 3d5/2 binding energy from the clean face's vacuum level, in eV", "methods_and_checks": ["Plane-wave PAW DFT in VASP 6.6.1, as the difference of total energies with and without a core hole, corrected on a surface for the hole's periodic images. Each functional takes the same structure, which r²SCAN+rVV10 in our DFT code relaxed, mostly from a learned potential's proposal. Each element's binding energies are tied to one measured line, so the functionals' agreement on their size shows little, and it's their changes between members that test them. The runs have a frozen core, and on our test molecules r²SCAN's 2p shifts of Al, Si, P and S were on average 6 to 7% larger than all-electron PySCF's, by up to 0.6 eV, and some metals' were off by as large a share or more. A small shift whose initial- and final-state parts nearly cancel can be off by a larger one. A member with unlike atoms of an element gives the sort that its note names. Unless the quantity names an element, that atom can be of another element from one member to the next, as the one that binds comes first. Outside metals each face has its own zero, its vacuum level, so a change of binding energy between faces includes that of their potentials, and spectra wouldn't show it as it stands. Members can differ in their site and coverage, and their own records have the known errors."], "members": [{"member": "0", "note": "3d5/2 of Zr in C9H17N2Zr, bonded to 2 N and 5 C, and to 2 O of the surface; its own record has a doubt; its sort is unchecked against measurements. Its energy was slow to settle, as La₂O₃'s is without a hole too.", "r²SCAN": 184.49, "HSE06": 184.45, "PBEsol": 184.17}, {"member": "1", "note": "3d5/2 of Zr in C7H11NZr, bonded to N and 5 C, and to 3 O of the surface; its own record has a doubt; its sort is unchecked against measurements. Its energy was slow to settle, as La₂O₃'s is without a hole too.", "r²SCAN": 184.21, "HSE06": 184.15, "PBEsol": 183.92}], "agreement": {"margin": 0.1, "all methods": {"on_each_member's_sign": {"agree": 2, "disagree": 0}, "on_each_pair's_order": {"agree": 1, "disagree": 0}}, "HSE06 against r²SCAN": {"on_each_member's_sign": {"agree": 2, "disagree": 0}, "on_each_pair's_order": {"agree": 1, "disagree": 0}, "mean_difference": -0.05, "mean_absolute_difference_as_percent_of_the_mean_size": 0.0, "mean_absolute_difference_in_changes_between_members_as_percent_of_their_mean_size": 7.1}, "PBEsol against r²SCAN": {"on_each_member's_sign": {"agree": 2, "disagree": 0}, "on_each_pair's_order": {"agree": 1, "disagree": 0}, "mean_difference": -0.305, "mean_absolute_difference_as_percent_of_the_mean_size": 0.2, "mean_absolute_difference_in_changes_between_members_as_percent_of_their_mean_size": 10.7}}}, {"quantity": "N 1s binding energy from the clean face's vacuum level, in eV", "methods_and_checks": ["Plane-wave PAW DFT in VASP 6.6.1, as the difference of total energies with and without a core hole, corrected on a surface for the hole's periodic images. Each functional takes the same structure, which r²SCAN+rVV10 in our DFT code relaxed, mostly from a learned potential's proposal. Each element's binding energies are tied to one measured line, so the functionals' agreement on their size shows little, and it's their changes between members that test them. The runs have a frozen core, and on our test molecules r²SCAN's 2p shifts of Al, Si, P and S were on average 6 to 7% larger than all-electron PySCF's, by up to 0.6 eV, and some metals' were off by as large a share or more. A small shift whose initial- and final-state parts nearly cancel can be off by a larger one. A member with unlike atoms of an element gives the sort that its note names. Unless the quantity names an element, that atom can be of another element from one member to the next, as the one that binds comes first. Outside metals each face has its own zero, its vacuum level, so a change of binding energy between faces includes that of their potentials, and spectra wouldn't show it as it stands. Members can differ in their site and coverage, and their own records have the known errors."], "members": [{"member": "0", "note": "1s of N in C9H17N2Zr, bonded to 2 C and Zr; its own record has a doubt; its sort is unchecked against measurements. Its energy was slow to settle, as La₂O₃'s is without a hole too.", "r²SCAN": 401.08, "HSE06": 401.11, "PBEsol": 401.25}, {"member": "1", "note": "1s of N in C7H11NZr, bonded to 2 C and Zr; its own record has a doubt; its sort is unchecked against measurements. Its energy was slow to settle, as La₂O₃'s is without a hole too.", "r²SCAN": 400.96, "HSE06": 401.01, "PBEsol": 401.13}], "agreement": {"margin": 0.1, "all methods": {"on_each_member's_sign": {"agree": 2, "disagree": 0}, "on_each_pair's_order": {"agree": 0, "disagree": 0, "too_close_to_tell": 1}}, "HSE06 against r²SCAN": {"on_each_member's_sign": {"agree": 2, "disagree": 0}, "on_each_pair's_order": {"agree": 0, "disagree": 0, "too_close_to_tell": 1}, "mean_difference": 0.04, "mean_absolute_difference_as_percent_of_the_mean_size": 0.0, "mean_absolute_difference_in_changes_between_members_as_percent_of_their_mean_size": 16.7}, "PBEsol against r²SCAN": {"on_each_member's_sign": {"agree": 2, "disagree": 0}, "on_each_pair's_order": {"agree": 1, "disagree": 0}, "mean_difference": 0.17, "mean_absolute_difference_as_percent_of_the_mean_size": 0.0, "mean_absolute_difference_in_changes_between_members_as_percent_of_their_mean_size": 0.0}}}, {"quantity": "C 1s binding energy from the clean face's vacuum level, in eV", "methods_and_checks": ["Plane-wave PAW DFT in VASP 6.6.1, as the difference of total energies with and without a core hole, corrected on a surface for the hole's periodic images. Each functional takes the same structure, which r²SCAN+rVV10 in our DFT code relaxed, mostly from a learned potential's proposal. Each element's binding energies are tied to one measured line, so the functionals' agreement on their size shows little, and it's their changes between members that test them. The runs have a frozen core, and on our test molecules r²SCAN's 2p shifts of Al, Si, P and S were on average 6 to 7% larger than all-electron PySCF's, by up to 0.6 eV, and some metals' were off by as large a share or more. A small shift whose initial- and final-state parts nearly cancel can be off by a larger one. A member with unlike atoms of an element gives the sort that its note names. Unless the quantity names an element, that atom can be of another element from one member to the next, as the one that binds comes first. Outside metals each face has its own zero, its vacuum level, so a change of binding energy between faces includes that of their potentials, and spectra wouldn't show it as it stands. Members can differ in their site and coverage, and their own records have the known errors."], "members": [{"member": "0", "note": "1s of C in C9H17N2Zr, bonded to 3 H and N; its own record has a doubt; its sort is unchecked against measurements. Its energy was slow to settle, as La₂O₃'s is without a hole too.", "r²SCAN": 289.11, "HSE06": 289.14, "PBEsol": 289.05}, {"member": "1", "note": "1s of C in C7H11NZr, bonded to 3 H and N; its own record has a doubt; its sort is unchecked against measurements. Its energy was slow to settle, as La₂O₃'s is without a hole too.", "r²SCAN": 289.01, "HSE06": 289.05, "PBEsol": 288.94}], "agreement": {"margin": 0.1, "all methods": {"on_each_member's_sign": {"agree": 2, "disagree": 0}, "on_each_pair's_order": {"agree": 0, "disagree": 0, "too_close_to_tell": 1}}, "HSE06 against r²SCAN": {"on_each_member's_sign": {"agree": 2, "disagree": 0}, "on_each_pair's_order": {"agree": 0, "disagree": 0, "too_close_to_tell": 1}, "mean_difference": 0.035, "mean_absolute_difference_as_percent_of_the_mean_size": 0.0, "mean_absolute_difference_in_changes_between_members_as_percent_of_their_mean_size": 10.0}, "PBEsol against r²SCAN": {"on_each_member's_sign": {"agree": 2, "disagree": 0}, "on_each_pair's_order": {"agree": 0, "disagree": 0, "too_close_to_tell": 1}, "mean_difference": -0.065, "mean_absolute_difference_as_percent_of_the_mean_size": 0.0, "mean_absolute_difference_in_changes_between_members_as_percent_of_their_mean_size": 10.0}}}, {"quantity": "shift from the substrate's own line, of a surface atom that the species has changed, in eV", "methods_and_checks": ["Plane-wave PAW DFT in VASP 6.6.1, as the difference of total energies with and without a core hole, corrected on a surface for the hole's periodic images. Each functional takes the same structure, which r²SCAN+rVV10 in our DFT code relaxed, mostly from a learned potential's proposal. Each element's binding energies are tied to one measured line, so the functionals' agreement on their size shows little, and it's their changes between members that test them. The runs have a frozen core, and on our test molecules r²SCAN's 2p shifts of Al, Si, P and S were on average 6 to 7% larger than all-electron PySCF's, by up to 0.6 eV, and some metals' were off by as large a share or more. A small shift whose initial- and final-state parts nearly cancel can be off by a larger one. A member with unlike atoms of an element gives the sort that its note names. Unless the quantity names an element, that atom can be of another element from one member to the next, as the one that binds comes first. Outside metals each face has its own zero, its vacuum level, so a change of binding energy between faces includes that of their potentials, and spectra wouldn't show it as it stands. Members can differ in their site and coverage, and their own records have the known errors."], "members": [{"member": "0", "note": "1s of surface O bonded to 2 La, and to Zr of the species; its own record has a doubt; its sort is unchecked against measurements. Its energy was slow to settle, as La₂O₃'s is without a hole too.", "r²SCAN": 0.62, "HSE06": 0.62, "PBEsol": 0.54}, {"member": "1", "note": "1s of surface O bonded to 3 La, and to Zr of the species; its own record has a doubt; its sort is unchecked against measurements. Its energy was slow to settle, as La₂O₃'s is without a hole too.", "r²SCAN": 0.57, "HSE06": 0.55, "PBEsol": 0.48}], "agreement": {"margin": 0.1, "all methods": {"on_each_member's_sign": {"agree": 2, "disagree": 0}, "on_each_pair's_order": {"agree": 0, "disagree": 0, "too_close_to_tell": 1}}, "HSE06 against r²SCAN": {"on_each_member's_sign": {"agree": 2, "disagree": 0}, "on_each_pair's_order": {"agree": 0, "disagree": 0, "too_close_to_tell": 1}, "mean_difference": -0.01, "mean_absolute_difference_as_percent_of_the_mean_size": 1.7, "mean_absolute_difference_in_changes_between_members_as_percent_of_their_mean_size": null}, "PBEsol against r²SCAN": {"on_each_member's_sign": {"agree": 2, "disagree": 0}, "on_each_pair's_order": {"agree": 0, "disagree": 0, "too_close_to_tell": 1}, "mean_difference": -0.085, "mean_absolute_difference_as_percent_of_the_mean_size": 14.3, "mean_absolute_difference_in_changes_between_members_as_percent_of_their_mean_size": null}}}]}